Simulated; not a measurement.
{"material": "amorphous As₃₀S₇₀", "nominal_atomic_percent": {"As": 30.0, "S": 70.0}, "how_its_cells_were_made": "A learned potential (a NEP) cooled 6 melts of about 100 atoms (starting temperature 1200 K) at 0.7 K/ps, under 0.3 GPa, and another, PET-MAD, annealed them. VASP, in r²SCAN+rVV10 without spin, then relaxed each glass's atoms and volume at 0 K. The melts were cooled under a load, which was chosen to bring six trial glasses near their measured densities. So fast a quench leaves more disorder than a real glass has, and the composition may really crystallise or unmix.", "cell": "Number 4 of 6. One cell's values scatter about the glass's.", "atoms_in_the_cell": {"As": 30, "S": 70}, "structure": {"method": "A learned potential's quench, last relaxed in r²SCAN+rVV10 by our DFT code.", "cubic_cell_side_angstrom": 13.881, "positions_angstrom": {"As": [[13.45, 7.43, 0.41], [3.69, 1.75, 13.23], [11.39, 8.31, 7.24], [9.68, 3.39, 1.94], [1.22, 10.97, 4.15], [4.61, 3.52, 6.58], [8.18, 6.67, 13.29], [9.94, 2.92, 7.19], [2.94, 8.44, 7.35], [2.08, 13.47, 6.68], [1.82, 7.38, 10.07], [10.73, 9.72, 4.18], [1.2, 2.89, 8.22], [4.61, 12.14, 10.81], [11.99, 6.01, 2.83], [11.97, 10.12, 11.34], [5.21, 11.12, 7.57], [0.82, 12.13, 9.63], [10.55, 13.14, 12.18], [7.34, 4.85, 3.59], [3.99, 7.31, 4.22], [13.6, 1.21, 10.89], [8.41, 7.08, 6.93], [2.54, 10.7, 0.06], [12.3, 5.18, 8.26], [10.14, 5.66, 10.67], [4.24, 4.95, 0.02], [1.51, 3.35, 1.32], [9.18, 2.24, 11.24], [5.24, 8.13, 0.27]], "S": [[8.44, 0.14, 2.97], [6.42, 10.75, 10.3], [4.21, 12.86, 8.73], [0.97, 3.03, 10.45], [12.81, 2.06, 5.52], [7.07, 1.94, 8.69], [7.54, 3.38, 10.11], [10.91, 1.42, 5.77], [9.34, 8.65, 8.24], [1.33, 13.58, 11.33], [12.69, 5.32, 0.75], [2.09, 7.55, 5.4], [13.02, 8.02, 2.57], [5.65, 0.17, 11.46], [0.63, 5.09, 7.85], [5.24, 7.13, 6.16], [11.82, 10.23, 6.11], [10.04, 4.05, 12.3], [12.6, 10.65, 13.49], [7.74, 0.83, 4.74], [2.05, 4.45, 13.26], [0.21, 12.96, 3.82], [7.82, 6.99, 2.74], [8.4, 1.57, 13.27], [3.45, 2.18, 1.59], [3.71, 5.07, 3.71], [13.1, 3.12, 3.75], [5.19, 0.07, 13.48], [7.3, 8.75, 13.42], [2.13, 9.01, 1.59], [12.38, 5.92, 10.43], [3.53, 6.74, 8.74], [5.55, 12.08, 5.53], [4.68, 10.24, 13.47], [3.06, 9.15, 10.85], [7.19, 11.54, 8.58], [9.42, 4.16, 4.11], [12.96, 1.94, 13.0], [3.49, 3.09, 8.48], [4.71, 10.64, 4.28], [0.18, 13.62, 7.98], [0.52, 1.43, 0.47], [5.21, 3.39, 12.65], [1.87, 7.23, 0.63], [11.13, 11.54, 2.82], [3.27, 11.59, 3.2], [8.75, 10.72, 4.82], [10.02, 7.37, 12.16], [12.47, 11.85, 9.96], [4.74, 1.37, 5.76], [11.64, 3.03, 8.72], [7.42, 3.61, 1.69], [12.36, 12.67, 13.57], [1.81, 11.24, 6.28], [9.67, 10.7, 1.7], [6.85, 8.41, 5.84], [10.32, 7.04, 5.66], [9.33, 6.71, 1.4], [0.83, 8.49, 8.35], [9.93, 11.05, 11.62], [8.86, 1.13, 8.1], [7.9, 10.76, 2.95], [5.9, 1.76, 4.13], [1.61, 0.34, 4.6], [4.75, 6.63, 12.47], [2.82, 4.23, 5.34], [1.55, 9.95, 11.99], [10.11, 1.21, 2.39], [13.58, 5.08, 4.19], [8.58, 13.4, 13.31]]}}, "density": {"method": "The volume that VASP's r²SCAN+rVV10 gave after the learned potential's quench.", "known_error": "It was about 4% under the measured density in 32 chalcogenide glasses and films.", "g_per_cm3": 2.79}, "thermal_conductivity": {"method": "Calculated by the harmonic theory of Allen and Feldman, in r²SCAN+rVV10 without spin, by our plane-wave PAW DFT code. That relaxed the cell's atoms again at its volume, to 0.003 eV/Å, and found its force constants by perturbation theory, at 300 eV and Γ. They were interpolated to 4×4×4 wavevectors, with the long-ranged forces of the Born charges. A mode's diffusivity sums its couplings to the others by the heat flux, and we gave that sum's delta function a Gaussian's standard deviation of 0.58 meV, which is four spacings of the lower half of the modes. The modes have Bose–Einstein statistics, and the structure is frozen at every temperature. Anharmonicity, the long free paths of sound waves, any electrons' heat and a film's interfaces are left out.", "known_error": "It usually reads low, and it failed its check on changes. For about 35 chalcogenide glasses and films at room temperature, it gave a median of about 0.75 of the measured value, and 0.6 to 1.15 for eight in ten. Most bulk selenides read about 0.7, as did Ge₂Sb₂Te₅, the best-measured film, while one laboratory's films and two Te-rich glasses mostly read high. It followed the changes among bulk Ge–Ga–Se glasses, but among like tellurides it did worse than assuming none. Other temperatures are unchecked, and many such glasses soften or crystallise below 600 K.", "cautions": ["Some of these results are doubtful; see the notes after them."], "at_300_k_w_per_m_k": 0.164, "along_x_y_and_z_at_300_k_w_per_m_k": [0.181, 0.153, 0.157], "by_temperature_w_per_m_k": {"100 K": 0.139, "150 K": 0.152, "200 K": 0.158, "250 K": 0.161, "300 K": 0.164, "400 K": 0.166, "500 K": 0.167, "600 K": 0.168}, "notes_on_the_results": {"cautions": ["In this cell, some interpolated modes away from Γ are imaginary, and are left out."]}}, "dielectric_response": {"method": "Perturbation theory in r²SCAN+rVV10 by our DFT code, on one shifted k-point, with the ions' part from the harmonic modes at Γ. One soft mode can dominate that part in a cell.", "known_error": "These weren't checked against measurements, and defect levels in a quenched cell's gap can inflate them. In 99 chalcogenide cells the electronic constant was a median 6% above that of a method in VASP, and the static one 9%.", "electronic_dielectric_constant": 5.53, "static_dielectric_constant": 7.49, "mean_born_charges_e": {"As": 1.76, "S": -0.76}}, "run_times": ["r²SCAN+rVV10 relaxation, perturbation theory with a field and Allen–Feldman sums in our DFT code (100 atoms): 566 s on 16 vCPUs (AMD EPYC)."]}